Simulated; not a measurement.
{"defect": "a vacancy of O", "passivant": "H and F", "place": "0.4 Å into the amorphous GeO₂ from interface 1, Ge(001) under GeO₂", "stack": "GeO₂ on Ge(001)", "series": ["the passivants of one O vacancy (at O181, a vacancy of O) in a stack of GeO₂ on Ge(001), by the passivant"], "model": "The clean cell has 193 atoms and is 11.4 × 11.4 Å in the plane. It repeats 18 Å of Ge and 11 Å of amorphous GeO₂, with no vacuum. In the plane the Ge has r²SCAN's lattice constant (a = 5.677 Å). The film is one small, fully bonded network of about 3.6 g/cm³, which stands in for the glass. The channel's atoms with one, two and three bonds to O number 4, 4 and 0 at interface 1, and 1, 4 and 3 at interface 2. The cell is one of 48 networks that were annealed by switching bonds under a model of springs, with six H atoms on chosen sorts of site. The learned potential PET-MAD relaxed the lowest, and r²SCAN chose among eight for a low energy, a clean gap, a small field in the channel and a usual density. The cell was aged until 47 anneals and pushes with PET-MAD proposed nothing that r²SCAN put 0.01 eV lower. r²SCAN then relaxed its atoms and its period. A real interface has many local structures, and this is only one.", "method": "Plane-wave PAW DFT in our DFT code, with waves that fade out about a cutoff of 510 eV and end at 561, the one k-point (¼, ¼, ¼) and 0.01 eV of Gaussian smearing. The meta-GGA r²SCAN and the screened hybrid HSE06 each relaxed all the atoms, at a fixed lattice. The learned potential PET-MAD, which knows no charge, relaxed 48 starts of the bare defect and 54 with the passivant, and proposed their forms. Rough neutral single points, and then the relaxed states' orbitals, suggested which charges could be stable with the Fermi level between about -1.6 and 1.7 eV on HSE06's scale below. No charge past ±4 was tried, nor past ±2 in a cell that differs from the clean one only by an O atom or an added H. r²SCAN relaxed the likeliest forms, and any that were built by rule, with the charge +2, +1, 0, −1 or −2 when bare and +2, +1 or 0 with the passivant. In each charge that the bare defect or the passivated one held, it also relaxed any new form among the lowest two that another learned potential found from those forms and 32 or more distortions. For the bare and the passivated defect that search had two rounds, whose starts and forms are counted together, repeats included. The second had more and other distortions, and handed up to twice as many forms to r²SCAN. In the end each charge's Gaussian was moved across the layers from the defect's centre, by its fitted dipole over that charge and by 4 Å at most. The dipole was fitted again there, and that correction is the one used unless it gave a lower energy. The forms were then ranked again. HSE06 relaxed the lowest of them, and further starts. Each charge's lowest state was then solved again with a free spin and a search for lower electronic states. A charge counts only if it stays at the defect, and its periodic images are removed by this study's own solution of Komsa and Pasquarello's model for layered dielectrics. The single points are only of the charges that HSE06 holds. So small a cell can't show a shallow level. A layer's band edges are calculated apart, in the same functional on a k-mesh, and lined up by the potential at its inner atoms. They are the bulk material's, and lack a thin layer's confinement, though a monolayer's are those of the lone sheet. A crystal's have r²SCAN's shift from spin–orbit coupling, which nothing else has, and a glass's lie in the tails of its bands. No energy has vibrations or temperature.", "known_errors": "Against 10 measured activation energies of H₂'s reaction with dangling bonds and of the H's loss, with zero-point terms, HSE06 was 0.35 eV off on average (16% of their size). That missed our marks, but beat predicting no change between like cases. The others' mean misses were: HISS 0.36 eV (17%), r²SCAN 0.39 eV (18%). At the Si and Ge of a channel, its barriers counted from H₂ in the gas were on average 0.33 eV too low (21%), and its energies to free an H atom 0.48 eV too high (18%). Some of the measured barriers count from H₂ dissolved in the oxide, which could move that first error by 0.1 eV (6%) either way. Those are all in Si, SiGe, SiC or SiO₂, and no other material's, passivant's or step's energy was checked. r²SCAN's anharmonic X–H stretches were on average 2.6% from 12 measured ones, some of them on free surfaces. That failed our check, as it did no better between like cases than predicting no change. Against 10 measured levels of dangling bonds at Si and SiC under SiO₂, HSE06 was 0.58 eV off on average (28% of the gap). That failed our check, as it did no better between like cases than predicting no change. On Si its +1/0 levels were on average 0.31 eV too low (28%), and its 0/−1 levels 0.13 eV too high (12%). On SiC those of a C adatom over a second-layer C, which may not be the measured centre, were 2.01 eV too high (62%). Against 46 measured levels of main-group defects in bulk crystals, placed in the middle of such stacks' channels, HSE06 gave a value for 43, and was 0.13 eV off on average (7% of the gap). That missed our marks, but beat predicting no change between like cases. Against 24 measured levels of transition metals placed likewise, HSE06 was 0.18 eV off on average (13% of the gap). That passed our check. Against 9 measured levels in insulators, which are less surely assigned, HSE06 gave a value for 7, and was 0.54 eV off on average (8% of the insulator's calculated gap), mostly too low. That missed our marks, but beat predicting no change between like cases. Against 36 measured valence offsets at insulators, HSE06 was 0.73 eV off on average (36% of their size), mostly too low. That missed our marks, but beat predicting no change between like cases. HSE06's isotropic hyperfine couplings were a median of 22% from 9 measured ones. That missed our marks, but beat predicting no change between like cases. This stack's HSE06 barrier for holes from Ge into amorphous GeO₂, as a mean over its interfaces, is 0.64 eV (16%) under the median of 3 laboratories' measurements, which span 0.9 eV. A 4×4 k-mesh moved r²SCAN's formation energies of seven defects by up to 0.03 eV (about 1%) in a stack on Si that is 12 Å wide, and a Si vacancy's by 0.18 eV (about 5%) in one of 11 Å. The search for forms had one round unless the method says two, and it can miss a lower one, above all in a glass. After one round, a harder search put some charge over 0.1 eV lower in r²SCAN in 18 of 70 random defects, by 0.55 eV on average (19% of those formation energies) and up to 1.3. After two, a third round did so in 8 of 50 others, by 0.47 eV on average (23% of those formation energies) and up to 1.0. A state with fewer than two unpaired electrons had our DFT code's light search for lower electronic states, and its standard one lowered none of 180 such states. In 139 defects, VASP's r²SCAN levels on the same structures differed by 0.02 eV on average (0.8% of the first layer's HSE06 gap). In 73 cases drawn at random, a wider search from another seed found a passivated form over 0.1 eV lower in r²SCAN for 21, by up to 3.44 eV (74% of its binding energy). In 69 cases, VASP's r²SCAN binding energy on the same structures differed by 0.03 eV on average (0.5%).", "notes": ["At a level outside the gap of Ge, one of the two charges would in time give its carrier to those bands. It stays at the defect here, since this thin cell's gap is wider or its own atoms hold it.", "Bare: The defect may have further levels in its own layer's wider gap, since a charge whose orbital lies in the bands of Ge can't be kept on it here.", "With the passivant: The defect may have further levels in its own layer's wider gap, since a charge whose orbital lies in the bands of Ge can't be kept on it here.", "Bare: In a separate study of the same states, a cell of twice the area moved HSE06's level +2/+1 by -0.12 eV (19% of the gap). So the levels aren't converged to better than that."], "conventions": "Edges, levels and orbitals count from each functional's own valence edge of Ge, where that layer comes nearest to the bare defect. A built-in field makes that edge vary with depth, which moves any energy that changes the charge. A binding energy is what it takes to remove the passivant, and a reaction energy is negative where passivation gives energy off. An energy at an edge or at mid-gap has the Fermi level there in Ge, and each defect in its lowest held charge. Atoms keep their numbers in the clean stack, added ones follow those, and z runs across the layers. Each near atom is at its periodic image nearest the defect, so a bond may cross the cell's edge. An IAO charge is an atom's charge in our DFT code's intrinsic atomic orbitals.", "band_edges_eV": {"HSE06": {"Ge": {"valence": 0.0, "conduction": 0.67}, "amorphous GeO₂": {"valence": -3.54, "conduction": 1.65}}, "HISS": {"Ge": {"valence": 0.0, "conduction": 0.93}, "amorphous GeO₂": {"valence": -4.04, "conduction": 2.24}}, "TASK": {"Ge": {"valence": 0.0, "conduction": 0.73}, "amorphous GeO₂": {"valence": -3.12, "conduction": 2.11}}, "r²SCAN": {"Ge": {"valence": 0.0, "conduction": 0.26}, "amorphous GeO₂": {"valence": -2.87, "conduction": 1.07}}, "G₀W₀ from HSE06, in the bulk crystal, on HSE06's scale, with no like correction to the defect's levels": {"known_error": "G₀W₀'s edges aren't shown to be better than the hybrids'.", "Ge": {"valence": -0.51, "conduction": 0.27}}}, "binding_energy_eV": {"against a free H atom and a free F atom": {"with both in charge +2": {"HSE06": 7.53, "HISS": 7.64, "r²SCAN": 7.74}, "with both in charge +1": {"HSE06": 6.43, "HISS": 6.43, "r²SCAN": 6.75}, "with both in charge 0": {"HSE06": 6.92, "HISS": 7.08, "r²SCAN": 7.26}, "at the valence edge": {"HSE06": 6.92, "HISS": 7.31, "r²SCAN": 7.26}, "at mid-gap": {"HSE06": 6.92, "HISS": 7.08, "r²SCAN": 7.26}, "at the conduction edge": {"HSE06": 6.92, "HISS": 7.08, "r²SCAN": 7.26}}}, "reaction_energy_at_mid-gap_eV": {"exchanging atoms with H₂ molecules and F₂ molecules": {"HSE06": -3.88, "HISS": -4.17, "r²SCAN": -4.07}, "from HF": {"HSE06": -0.97, "HISS": -1.13, "r²SCAN": -1.25}}, "effect on the gap of Ge": {"bare, it is neutral across the gap; with the passivant, it is neutral across the gap": ["HSE06", "TASK", "r²SCAN"], "bare, it is neutral across the gap; with the passivant, it has a deep level in the gap": ["HISS"]}, "lowest_held_charges_as_the_Fermi_level_rises_through_that_gap": {"bare": {"HSE06": ["0"], "HISS": ["0"], "TASK": ["0"], "r²SCAN": ["0"]}, "passivated": {"HSE06": ["0"], "HISS": ["+2", "0"], "TASK": ["0"], "r²SCAN": ["0"]}}, "charge_transition_levels_eV": {"bare": {"+2/+1, which are never the lowest together in HSE06": {"HISS": -0.01}, "+2/0": {"HISS": -0.17, "TASK": -0.58, "r²SCAN": -0.52}, "+1/0, which are never the lowest together in HSE06": {"HSE06": -0.53, "TASK": -0.77, "r²SCAN": -0.72}, "0/−1, which are never the lowest together in HSE06": {"HSE06": 1.03, "HISS": 1.42, "TASK": 1.15, "r²SCAN": 0.66}, "0/−2": {"HSE06": 0.79, "HISS": 1.05, "TASK": 0.86, "r²SCAN": 0.5}, "−1/−2, which are never the lowest together in HSE06": {"r²SCAN": 0.35}}, "passivated": {"+2/+1, which are never the lowest together in HSE06": {"HSE06": 0.99, "HISS": 1.21, "TASK": 0.97, "r²SCAN": 0.67}, "+2/0": {"HSE06": -0.02, "HISS": 0.12, "TASK": -0.3, "r²SCAN": -0.28}, "+1/0, which are never the lowest together in HSE06": {"HSE06": -1.02, "HISS": -0.98, "TASK": -1.57, "r²SCAN": -1.23}}}, "agreement_of_the_functionals": {"spread_of_the_binding_energy_at_mid-gap": "0.34 eV, or 5% of HSE06's binding energy", "all_give_the_reaction_with_the_elements_one_sign": true}, "bare_at_mid-gap_in_HSE06": [{"charge": "0", "net_spin_moment_mu_B": 0, "atoms": [{"atom": "Ge121", "bonds_angstrom": {"O183": 1.765, "O167": 1.781, "O185": 1.797, "Ge95": 2.679}, "bond_angles_degrees": [97.4, 105.0, 105.2, 106.1, 111.7, 128.5], "iao_charge": 1.25, "iao_charge_in_the_clean_stack": 1.65}, {"atom": "Ge95", "bonds_angstrom": {"O170": 1.795, "Ge84": 2.471, "Ge85": 2.506, "Ge121": 2.679}, "bond_angles_degrees": [100.5, 102.0, 107.3, 107.7, 108.0, 127.9], "iao_charge": 0.46, "iao_charge_in_the_clean_stack": 0.94}], "distances_across_the_defect_angstrom": {"Ge121–Ge95": 2.68}, "new_bonds_angstrom": {"Ge95–Ge121": 2.68}, "largest_move_of_a_host_atom_angstrom": {"within 5 Å": 0.48, "beyond": 0.27}, "included_correction_for_periodic_images_eV": 0.0}], "passivated_in_HSE06": [{"charge": "+2", "net_spin_moment_mu_B": 0, "atoms": [{"atom": "H194", "bonds_angstrom": {"O170": 1.022}}, {"atom": "F195", "bonds_angstrom": {"Ge95": 1.761}, "iao_charge": -0.53}, {"atom": "Ge121", "bonds_angstrom": {"O183": 1.697, "O185": 1.727, "O167": 1.736, "O186": 1.867}, "bond_angles_degrees": [90.8, 102.6, 106.1, 111.8, 118.8, 120.5], "iao_charge": 1.68, "iao_charge_in_the_clean_stack": 1.65}, {"atom": "Ge95", "bonds_angstrom": {"F195": 1.761, "O170": 1.878, "Ge84": 2.408, "Ge85": 2.431}, "bond_angles_degrees": [95.0, 103.5, 104.4, 105.0, 118.9, 124.6], "iao_charge": 0.91, "iao_charge_in_the_clean_stack": 0.94}], "distances_across_the_defect_angstrom": {"Ge121–Ge95": 4.87}, "new_bonds_angstrom": {"Ge95–F195": 1.76, "Ge121–O186": 1.87, "O170–H194": 1.02}, "largest_move_of_a_host_atom_angstrom": {"within 5 Å": 1.27, "beyond": 0.37}, "included_correction_for_periodic_images_eV": 0.39}, {"charge": "+1", "net_spin_moment_mu_B": 1, "atoms": [{"atom": "H194", "bonds_angstrom": {"O164": 0.986}, "iao_charge": 0.42}, {"atom": "F195", "bonds_angstrom": {"Ge121": 1.817}}, {"atom": "Ge121", "bonds_angstrom": {"O183": 1.725, "O185": 1.747, "F195": 1.817, "O167": 1.841, "O186": 2.008}, "iao_charge": 1.68, "iao_charge_in_the_clean_stack": 1.65}, {"atom": "Ge95", "bonds_angstrom": {"O170": 1.775, "Ge85": 2.439, "Ge84": 2.447}, "bond_angles_degrees": [101.1, 106.2, 114.4], "iao_charge": 0.47, "iao_charge_in_the_clean_stack": 0.94}], "distances_across_the_defect_angstrom": {"Ge121–Ge95": 4.58}, "new_bonds_angstrom": {"Ge121–O186": 2.01, "Ge121–F195": 1.82, "Ge125–O167": 2.24, "O164–H194": 0.99}, "largest_move_of_a_host_atom_angstrom": {"within 5 Å": 1.1, "beyond": 0.61}, "hirshfeld_spins": {"Ge95": 0.46, "Ge85": 0.09, "Ge84": 0.08}, "hyperfine_couplings_MHz": [{"atom": "F195", "isotope": "F-19", "isotropic": 335.2, "principal_values": [309.4, 309.7, 386.5]}, {"atom": "Ge95", "isotope": "Ge-73", "isotropic": -221.6, "principal_values": [-269.0, -198.0, -197.8]}, {"atom": "O170", "isotope": "O-17", "isotropic": -32.7, "principal_values": [-49.4, -24.8, -24.0]}, {"atom": "Ge85", "isotope": "Ge-73", "isotropic": -19.9, "principal_values": [-29.6, -15.4, -14.6]}], "localised_orbitals": [{"eV": -0.51, "spin": "up", "filling": 1.0, "share_on_the_near_atoms": 0.56, "largest_shares": {"Ge95": 0.29, "Ge85": 0.09, "Ge84": 0.07, "O170": 0.05}}, {"eV": 0.72, "spin": "down", "filling": 0.0, "share_on_the_near_atoms": 0.54, "largest_shares": {"Ge95": 0.27, "Ge85": 0.08, "Ge84": 0.07}}], "included_correction_for_periodic_images_eV": 0.16}, {"charge": "0", "net_spin_moment_mu_B": 0, "atoms": [{"atom": "H194", "bonds_angstrom": {"Ge95": 1.517}, "iao_charge": -0.04}, {"atom": "F195", "bonds_angstrom": {"Ge121": 1.756}, "iao_charge": -0.54}, {"atom": "Ge121", "bonds_angstrom": {"O185": 1.755, "F195": 1.756, "O183": 1.76, "O186": 1.881, "O167": 1.949}, "iao_charge": 1.69, "iao_charge_in_the_clean_stack": 1.65}, {"atom": "Ge95", "bonds_angstrom": {"H194": 1.517, "O170": 1.78, "Ge85": 2.401, "Ge84": 2.426}, "bond_angles_degrees": [105.0, 105.2, 106.4, 109.1, 113.5, 117.2], "iao_charge": 0.58, "iao_charge_in_the_clean_stack": 0.94}], "distances_across_the_defect_angstrom": {"Ge121–Ge95": 4.66}, "new_bonds_angstrom": {"Ge95–H194": 1.52, "Ge121–O186": 1.88, "Ge121–F195": 1.76, "Ge125–O167": 1.93}, "largest_move_of_a_host_atom_angstrom": {"within 5 Å": 1.18, "beyond": 0.48}, "included_correction_for_periodic_images_eV": 0.0, "near_atoms_angstrom": {"H194": [0.48, -0.48, -0.62], "F195": [-0.76, 0.46, 0.95], "Ge95": [-1.06, -1.73], "Ge121": [0.03, 1.44, 2.18], "O164": [0.98, -2.04, 1.34], "O170": [-1.5, -2.25, -1.04], "Ge119": [-0.35, -1.82, 2.47], "O150": [2.23, 2.28, -0.29], "O167": [-0.09, -0.22, 3.2], "O185": [1.78, 1.43, 2.27], "O183": [-0.5, 2.94, 1.42], "O144": [-1.95, -2.0, 1.83], "Ge84": [-1.8, 0.59, -2.81], "Ge97": [-1.45, 3.47, 0.02], "Ge92": [-3.13, 1.96, -1.11], "Ge122": [3.01, 2.12, 1.26], "Ge85": [1.11, -2.32, -3.14], "Ge127": [2.29, -3.23, 1.33], "O145": [-4.11, 0.98, 0.09], "O186": [-0.49, 1.97, 3.91], "O165": [3.82, -2.22, -1.29]}}], "hydrogen's_vibrations_in_r²SCAN": {"charge": "0", "stretches_with_only_that_bond's_atoms_moving_per_cm": [{"bond": "Ge95–H194", "length_angstrom": 1.516, "with_H": {"harmonic": 2179, "anharmonic_fundamental": 2111}, "with_D": {"harmonic": 1552, "anharmonic_fundamental": 1517}}]}, "higher_forms_with_the_passivant": {"charge +2": {"r²SCAN": [{"eV_higher": 0.59, "net_spin_moment_mu_B": 0, "new_bonds_angstrom": {"Ge95–F195": 1.84, "Ge121–O186": 1.86, "O164–H194": 1.0}}, {"eV_higher": 0.79, "net_spin_moment_mu_B": 0, "new_bonds_angstrom": {"Ge95–F195": 1.78, "Ge121–O186": 1.87, "O164–H194": 1.0}}, {"eV_higher": 0.93, "net_spin_moment_mu_B": 0, "new_bonds_angstrom": {"Ge121–O186": 2.05, "Ge121–F195": 1.85, "O164–H194": 0.98}}, {"eV_higher": 1.13, "net_spin_moment_mu_B": 0, "new_bonds_angstrom": {"Ge85–H194": 1.72, "Ge95–H194": 1.68, "Ge95–F195": 1.76, "Ge121–O186": 1.87}, "broken_bonds_angstrom": {"Ge85–Ge95": 3.11}}]}, "charge 0": {"r²SCAN": [{"net_spin_moment_mu_B": 0, "new_bonds_angstrom": {"Ge95–F195": 1.76, "Ge121–O186": 1.88, "Ge121–H194": 1.51, "Ge125–O167": 1.85}}, {"eV_higher": 0.34, "net_spin_moment_mu_B": 0, "new_bonds_angstrom": {"Ge95–F195": 1.74, "Ge121–O186": 1.82, "Ge121–H194": 1.51, "Ge125–O167": 1.8}, "broken_bonds_angstrom": {"Ge121–O167": 2.9}}, {"eV_higher": 1.11, "net_spin_moment_mu_B": 0, "new_bonds_angstrom": {"Ge85–H194": 1.62, "Ge95–H194": 1.8, "Ge121–O186": 2.0, "Ge121–F195": 1.76, "Ge125–O167": 2.15}, "broken_bonds_angstrom": {"Ge85–Ge95": 3.21}}]}}, "run_times": ["r²SCAN relaxation in our DFT code, 28 runs (192 to 193 atoms): 118 to 578 s each on 16 vCPUs (AMD EPYC, AMD EPYC 9755, Intel Xeon, Intel Xeon 6975P-C).", "search of the defect's forms with the learned potential PET-MAD, 4 runs (192 to 194 atoms): 104 to 260 s each on 16 vCPUs (AMD EPYC, Intel Xeon).", "r²SCAN single point with a search for lower states in our DFT code, 6 runs (192 to 193 atoms): 145 to 288 s each on 16 vCPUs (AMD EPYC).", "r²SCAN rough single points on the proposed forms in our DFT code, 9 runs (192 to 194 atoms): 28 to 248 s each on 16 vCPUs (AMD EPYC, AMD EPYC 9755, Intel Xeon 6975P-C, Intel Xeon Platinum 8488C).", "r²SCAN relaxation in our DFT code (192 atoms): 19 s on one H200.", "relaxations with a learned potential, and not DFT, 16 runs (192 to 194 atoms): 5 to 16 s each on one shared H100.", "HSE06 relaxation in our DFT code, 4 runs (192 to 193 atoms): 317 to 1,155 s each on 32 vCPUs (AMD EPYC, Intel Xeon).", "HSE06 single point with a search for lower states in our DFT code, 3 runs (192 to 193 atoms): 44 to 54 s each on one H200.", "HSE06 relaxation in our DFT code, 4 runs (192 atoms): 21 to 45 s each on one H200.", "HSE06 relaxation in our DFT code, 4 runs (192 to 194 atoms): 22 to 44 s each on one H100.", "HSE06 single point with a search for lower states in our DFT code, 5 runs (192 to 194 atoms): 45 to 50 s each on one H100.", "HSE06 single point with a search for lower states in our DFT code (192 atoms): 828 s on 32 vCPUs (AMD EPYC).", "r²SCAN relaxation in our DFT code, 21 runs (193 to 194 atoms): 15 to 32 s each on one H100.", "r²SCAN single point with a search for lower states in our DFT code, 4 runs (194 atoms): 13 to 19 s each on one H100.", "HISS single point with a search for lower states in our DFT code, 5 runs (192 to 193 atoms): 60 to 80 s each on one H200.", "HISS single point with a search for lower states in our DFT code (192 atoms): 892 s on 32 vCPUs (AMD EPYC).", "TASK single point with a search for lower states in our DFT code, 6 runs (192 to 193 atoms): 150 to 351 s each on 16 vCPUs (AMD EPYC).", "HISS single point with a search for lower states in our DFT code, 3 runs (194 atoms): 58 to 65 s each on one H100.", "TASK single point with a search for lower states in our DFT code, 3 runs (194 atoms): 15 to 20 s each on one H100.", "r²SCAN displacements of hydrogen in our DFT code (194 atoms): 461 s on 16 vCPUs (Intel Xeon 6975P-C)."]}